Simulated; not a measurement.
{"material": "A free film of polar orthorhombic (Pca2₁) ZrO2 with (001) faces, 4 layers of cations thick, at its crystal's own lattice, with 2 × (H2O taken up) on each face of the cell, with 1 × (H⁺ taken off on the polarisation's positive face and H⁺ added on its negative one) in the cell", "series": ["A free film of polar orthorhombic (Pca2₁) ZrO2 with (001) faces, at its crystal's own lattice, with 2 × (H2O taken up) on each face of the cell, with 1 × (H⁺ taken off on the polarisation's positive face and H⁺ added on its negative one) in the cell. What changes is the thickness.", "A free film of a compound in the phase polar orthorhombic (Pca2₁) with (001) faces, 4 layers of cations thick, at its crystal's own lattice, with 2 × (H2O taken up) on each face of the cell, with 1 × (H⁺ taken off on the polarisation's positive face and H⁺ added on its negative one) in the cell. What changes is the compound.", "A free film of polar orthorhombic (Pca2₁) ZrO2 with (001) faces, 4 layers of cations thick, at its crystal's own lattice, with 2 × (H2O taken up) on each face of the cell. What changes is what cancels the polarisation's bound charge."], "method": "Plane-wave PAW DFT in VASP 6.6.1, with static nuclei and a 600 eV cutoff, on a neutral periodic film of Zr8O20H8 with 14 Å of vacuum and a dipole correction. It was cut from the crystal's r²SCAN+rVV10 structure (indexed on a cell of 5.273, 5.062 and 5.085 Å at 90.0°, 90.0° and 90.0°), with a face of 5.062 × 5.273 Å at 90.0°. Energies are on a 2×2 k-mesh that is shifted off Γ. Levels are on a 2×2 one with Γ, which can miss a band's edge, and so are HSE06's energies, as differences from r²SCAN+rVV10's. One-shot HSE06 is HSE06's energy and levels on r²SCAN+rVV10's orbitals, without self-consistency. There is no vibrational energy, substrate or electrode. The learned potential PET-MAD, with an electrostatic term of ours, relaxed 1086 arrangements of a face on 1 cut of the crystal, with the inside held, and then 41 whole films. It also relaxed 2 starts made from the forms that like films take at another thickness or strain, in a smaller cell or in a like compound. With steps from PET-MAD, r²SCAN+rVV10 relaxed 3 structures, and this is the lowest that keeps the phase. The others ended +0.06 and +0.06 eV from it. No larger cell was searched, and no other phase unless this film or a like one fell into it. Every atom was free, with no symmetry. The other functionals' values are single points on that structure and on its crystal's. By our own marks, a film keeps its phase if at most a twentieth of its middle layers' bonds break, as few are new, and as vectors they lie within 0.35 Å of the crystal's on average. A bond that moves by over 1.2 Å counts as broken.", "known_errors": ["We have no measured energy for this sort of ending.", "The crystals' ionisation energies in HSE06, one-shot or self-consistent, against 9 from photoemission on oxides and GaN: 7% off on average (our mark is 10%), and 3 are too large in size; the changes between them are 71% off (mark 50%), and 24 of 27 go the right way. This missed our marks.", "A search with twice the effort, from another seed, found a lower form, by over 0.02 J/m², in 3 of 34 films with an ending or moved ions that keep their phase. The largest gain was 0.09 J/m², or 8% of their mean surface energy.", "The records give the forms so found, but a film with no such start may have missed as much.", "With hydrogen on the faces, the levels depend on which of several nearly tied arrangements is lowest. In 33 of our first 94 watered films with several forms, those within 0.1 eV of each other differed by over 0.5 eV in the vacuum's step, and by up to 1.9 eV, or 30% of an ionisation energy.", "In PBEsol, Quantum ESPRESSO's energies for each area differ from VASP's by 1.1% on average, in 82 of our bare films.", "On average over the 319 of our bare ZrO2 films that had both, one-shot HSE06 differs from self-consistent HSE06 by 0.2% in the energy for each area, +0.05 eV (+0.6%) in the ionisation energy and +0.12 eV (+2.4%) in the gap."], "doubts": ["Some of these results are doubtful; see the notes after them."], "thickness_at_the_crystal's_density_nm": 1.02, "r²SCAN+rVV10_phase": "Of the 42 bonds that its middle has as cut, it has broken 0, and it has made 0 new. As vectors they lie 0.06 Å from the crystal's. The coordination there is 6.7. So it keeps its phase.", "energies": {"about": "The film's energy over that of its crystal and the gases, for the area of its two faces, so it's their mean. The cell takes up 4 H2O, as free molecules at 0 K.", "surface_energy_J_per_m2": {"r²SCAN+rVV10": -0.196, "r²SCAN": -0.231, "PBEsol": -0.287, "LDA": -0.604, "one-shot HSE06": -0.104, "HSE06": -0.109}, "the_compound's_usual_phase": "monoclinic (P2₁/c)", "the_film's_energy_over_that_phase's_crystal_and_the_gases_meV_per_cation": {"r²SCAN+rVV10": -46.7, "r²SCAN": -46.1, "PBEsol": -67.3, "LDA": -211.5, "one-shot HSE06": 19.2, "HSE06": 17.4}, "its_own_crystal's_part_of_that_meV_per_cation": {"r²SCAN+rVV10": 34.8, "r²SCAN": 50.0, "PBEsol": 52.3, "LDA": 40.1, "one-shot HSE06": 62.4, "HSE06": 62.7}, "coverage": "7.49 × (H2O taken up) per nm²", "energy_of_the_change_from_the_bare_film_eV": {"for": "the whole cell", "r²SCAN+rVV10": -6.394, "r²SCAN": -5.598, "PBEsol": -5.639, "LDA": -7.74, "one-shot HSE06": -4.723, "HSE06": -4.74, "methods_agree_on_the_sign": "yes"}}, "r²SCAN+rVV10_stress": {"about": "The film's stress beyond its crystal's, as the mean of its two faces. It's positive where a face would shrink, and x is along the cell's first axis.", "surface_stress_N_per_m": {"xx": 0.12, "yy": -1.13, "xy": 1.01}}, "r²SCAN+rVV10_polarisation": {"the_crystal's_bound_charge_by_formal_charges": "0.91 e on each face of the cell (55 μC/cm²), positive on the bottom", "opposite_charge_of_the_moved_ions_e": 1, "cations'_mean_shift_against_the_anions_along_x_y_and_the_normal_A": {"in_the_crystal": [0.0, 0.0, -0.289], "in_the_film's_middle": [0.007, 0.009, -0.307]}, "about_that_shift": "The film's is the crystal's, plus the mean change in each middle cation's offset from the centre of the 8 anions that are its nearest in the unstrained crystal.", "that_shift_in_the_middle_along_the_crystal's_as_percent_of_it": 106}, "levels_eV": {"the_top's_vacuum_over_the_bottom's": {"r²SCAN+rVV10": -0.39, "r²SCAN": -0.38, "PBEsol": -0.36, "LDA": -0.37, "HSE06": -0.47}, "about_the_edges": "Against the vacuum beside each face. The film's own edges are its last filled and first empty levels, wherever in the film they lie. The crystal's edges are those of the bulk, placed by the mean potential at the middle layers' cations, so they leave out surface states and confinement.", "the_film's_own_edges": {"r²SCAN+rVV10": {"top": {"ionisation_energy": 5.66, "electron_affinity": 1.25}, "bottom": {"ionisation_energy": 6.06, "electron_affinity": 1.65}, "gap": 4.41}, "one-shot HSE06": {"top": {"ionisation_energy": 6.42, "electron_affinity": 0.77}, "bottom": {"ionisation_energy": 6.82, "electron_affinity": 1.17}, "gap": 5.65}, "HSE06": {"top": {"ionisation_energy": 6.34, "electron_affinity": 0.81}, "bottom": {"ionisation_energy": 6.8, "electron_affinity": 1.28}, "gap": 5.52}}, "the_crystal's_edges": {"r²SCAN+rVV10": {"top": {"ionisation_energy": 5.7, "electron_affinity": 1.32}, "bottom": {"ionisation_energy": 6.1, "electron_affinity": 1.71}, "gap": 4.38}, "one-shot HSE06": {"top": {"ionisation_energy": 6.45, "electron_affinity": 0.84}, "bottom": {"ionisation_energy": 6.84, "electron_affinity": 1.24}, "gap": 5.61}, "HSE06": {"top": {"ionisation_energy": 6.39, "electron_affinity": 0.89}, "bottom": {"ionisation_energy": 6.86, "electron_affinity": 1.36}, "gap": 5.51}}}, "r²SCAN+rVV10_structure": {"about": "Coordinations are Hoppe's effective ones, with their weighted bond lengths. An anion's charge is Bader's, with its hydrogens'. A face's anions are those down to 1.2 Å under its outer layer of cations.", "space_group_within_0.05_A": "P1", "its_cut_leaves_two_like_faces": false, "the_crystal": {"coordination": 6.8, "bond_A": 2.148, "bader_charge_e": 2.68, "anions": ["4 O on 3 cations at 2.12 Å, -1.33 e", "4 O on 4 cations at 2.19 Å, -1.35 e"]}, "layers_of_cations_from_the_top": {"coordination": [6.7, 6.7, 6.7, 6.7], "bond_A": [2.147, 2.149, 2.149, 2.147], "bader_charge_e": [2.69, 2.68, 2.68, 2.69]}, "spacings_between_them_A": [2.527, 2.538, 2.536], "their_changes_from_the_crystal's_percent": [-0.6, -0.2, -0.3], "each_face's_anions_and_any_foreign_ones_inside": {"top": ["2 O on 3 cations at 2.11 Å, -1.32 e", "1 O on 4 cations at 2.20 Å, -1.35 e", "1 OH on 1 cation at 2.16 Å, -0.70 e", "2 OH on 2 cations at 2.20 Å, -0.69 e", "1 OH2 on 1 cation at 2.29 Å, -0.02 e"], "bottom": ["1 O on 2 cations at 2.03 Å, -1.30 e", "3 OH on 2 cations at 2.18 Å, -0.69 e"]}, "cell_A": [[5.062, 0.0, 0.0], [0.0, 5.273, 0.0], [0.0, 0.0, 26.3]], "fractional_positions": {"H": "0.9344 0.1441 0.7337; 0.4693 0.3030 0.7217; 0.9871 0.7446 0.7166; 0.8272 0.4932 0.7018; 0.3063 0.9388 0.6983; 0.7993 0.9918 0.3098; 0.2901 0.3929 0.3026; 0.5268 0.7376 0.2663", "O": "0.0079 0.5580 0.7087; 0.9818 0.0345 0.7061; 0.5413 0.3352 0.6885; 0.4502 0.8321 0.6854; 0.9344 0.3541 0.6123; 0.0554 0.8480 0.6100; 0.4551 0.2304 0.5934; 0.5418 0.7287 0.5920; 0.9289 0.1277 0.5173; 0.0758 0.6255 0.5162; 0.4635 0.2651 0.4957; 0.5426 0.7634 0.4948; 0.0867 0.8744 0.4235; 0.9271 0.3687 0.4218; 0.4652 0.2298 0.3986; 0.5505 0.7338 0.3967; 0.0822 0.6247 0.3322; 0.9172 0.1163 0.3267; 0.4333 0.2665 0.3021; 0.5754 0.7708 0.3010", "Zr": "0.7317 0.0294 0.6395; 0.2682 0.5331 0.6378; 0.7391 0.4668 0.5428; 0.2666 0.9649 0.5423; 0.7386 0.0299 0.4467; 0.2708 0.5281 0.4454; 0.2766 0.9537 0.3500; 0.7358 0.4622 0.3494"}}, "notes_on_the_results": {"doubts": ["The bare film leaves this phase, so the energy of the change from it includes that, and is only rough. "]}, "run_times": ["a crystal's r²SCAN+rVV10 relaxation in VASP, with steps from PET-MAD, 2 runs (12 atoms): 274 to 1,361 s each on 16 vCPUs (AMD EPYC).", "a search of the faces with the learned potential PET-MAD, 5 runs (24 to 36 atoms): 201 to 928 s each on 16 vCPUs (AMD EPYC, Intel Xeon).", "a film's r²SCAN+rVV10 relaxation in VASP, with steps from PET-MAD, 10 runs (24 to 36 atoms): 262 to 2,157 s each on 16 vCPUs (AMD EPYC, Intel Xeon).", "relaxations with the learned potential PET-MAD, 3 runs (24 to 36 atoms): 22 to 35 s each on 8 vCPUs (AMD EPYC, Intel Xeon).", "a film's single points in VASP, in r²SCAN+rVV10, r²SCAN, PBEsol and the LDA, with Bader's charges by critic2, 2 runs (24 to 36 atoms): 291 to 768 s each on 16 vCPUs (AMD EPYC, Intel Xeon).", "a film's one-shot HSE06 single point in VASP, after one in r²SCAN+rVV10, 2 runs (24 to 36 atoms): 175 to 248 s each on 16 vCPUs (AMD EPYC, Intel Xeon).", "a film's HSE06 single point in VASP, after one in r²SCAN+rVV10, 2 runs (24 to 36 atoms): 1,262 to 2,278 s each on 16 vCPUs (AMD EPYC, Intel Xeon).", "a crystal's single points in VASP, in r²SCAN+rVV10, r²SCAN, PBEsol and the LDA, with Bader's charges by critic2 (12 atoms): 222 s on 8 vCPUs (AMD EPYC).", "a crystal's one-shot HSE06 single point in VASP, after one in r²SCAN+rVV10, 3 runs (12 atoms): 152 to 197 s each on 8 vCPUs (AMD EPYC).", "a crystal's HSE06 single point in VASP, after one in r²SCAN+rVV10 (12 atoms): 718 s on 16 vCPUs (AMD EPYC).", "a crystal's single points in VASP, in r²SCAN+rVV10, r²SCAN, PBEsol and the LDA, with Bader's charges by critic2, 2 runs (12 atoms): 179 to 240 s each on 16 vCPUs (AMD EPYC).", "a crystal's HSE06 single point in VASP, after one in r²SCAN+rVV10, 2 runs (12 atoms): 1,148 to 1,197 s each on 32 vCPUs (AMD EPYC).", "a molecule's r²SCAN+rVV10 relaxation in VASP, and its single points in the other functionals (3 atoms): 457 s on 16 vCPUs (AMD EPYC)."]}